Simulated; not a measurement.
{"formula": "Rb2BaPa2S7", "space_group": "I4/mmm", "property": "effective masses", "method": {"name": "r²SCAN+rVV10 without spin–orbit coupling or phonons, as the bare bands' conductivity masses, averaged over each edge's carriers at 300 K", "program": "The DFT code and BoltzTraP2 26.3.1", "known_error": "We have no test on f bands, whose masses depend strongly on the functional."}, "notes": ["A carrier's mass is the harmonic mean over directions.", "The distance to the next band is the least at one k-point, among the states within 0.1 eV of the edge.", "Values are capped at 50 mₑ. A heavier mass is only rough, and the interpolation's noise can make it far too light.", "In reality an actinide's 5f bands are much changed by spin–orbit coupling and by correlation, which are left out, so the figures for any edge that is made of them are only a rough guide.", "Coordinates of k are in the reciprocal axes of the conventional cell.", "The remaining notes are on the crystal's structure and ground state.", "Few compounds of Pa have been made, so a missing competing phase is likelier than usual.", "The gap in r²SCAN+rVV10 is typically 20 to 30% too narrow, by our tests.", "With spin–orbit coupling a gap in r²SCAN+rVV10 is usually too narrow, so it needn't be nearer the real one than the gap without."], "caution": "Some of these results are doubtful; see the notes after them.", "values": {"electron_mass_mₑ": 3.0, "electron_masses_by_direction_mₑ": {"in the ab plane": 2.0, "along c": "over 50"}, "electron_density_of_states_mass_mₑ": 3.4, "effective_density_of_conduction_states_at_300_K_per_cm3": 1.5e+20, "conduction_bottom_at": "Γ", "distance_to_the_next_conduction_band_eV": 0.0, "hole_mass_mₑ": 1.4, "hole_masses_by_direction_mₑ": {"in the ab plane": 1.1, "along c": 5.5}, "hole_density_of_states_mass_mₑ": 2.9, "effective_density_of_valence_states_at_300_K_per_cm3": 1.2e+20, "valence_top_at": "zone-boundary point k = (0.5, 0.5, 0)", "distance_to_the_next_valence_band_eV": 0.0}, "structure": {"cell": {"a": 5.242, "c": 26.787}, "sites": [["Rb", "4e", 0, 0, 0.1853], ["Ba", "2a", 0, 0, 0], ["Pa", "4e", 0, 0, 0.4012], ["S", "2b", 0, 0, 0.5], ["S", "4e", 0, 0, 0.3087], ["S", "8g", 0, 0.5, 0.0875]], "relaxed_in": "r²SCAN+rVV10", "starting_structure": "a calculated one from the Alexandria database"}, "ground_state": {"method": "r²SCAN+rVV10", "program": "dft", "energy_above_hull_meV_per_atom": 10, "magnetic_order": "none"}, "notes_on_the_results": {"notes": ["Electrons, whose edge lies at Γ: 2.00 mₑ in the ab plane and over 3600 along c, with a harmonic mean of 3.00. Their density-of-states mass, with all bands and valleys, is 3.35 mₑ. At the edge's own wavevector, the next band lies 0.11 eV higher. Among the states within 0.1 eV of the edge, that vertical distance falls to zero.", "With spin–orbit coupling the conduction bottom is at the zone-boundary point k = (0.5, 0.5, 0), so the electrons' masses may differ from these."]}, "run_times": {"this_property": ["r²SCAN+rVV10 single point with band energies, 2 runs (12 atoms, 25 k-points): 11 s (bands at 1 k-point) and 30 s (bands at 22 k-points) on 4 vCPUs (Intel Xeon).", "r²SCAN+rVV10 single point with band energies, 5 runs (12 atoms, 25 k-points): from 10 s (bands at 68 k-points) to 44 s (bands at 320 k-points) on 16 vCPUs, summing to 2.0 min.", "BoltzTraP2, band interpolation and Boltzmann transport (12 atoms, 13 bands, 425 irreducible k-points): 15 s on 4 vCPUs (AMD EPYC).", "Together these used 35 vCPU-minutes."]}}